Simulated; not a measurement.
{"formula": "NaMgP", "space_group": "P4/nmm", "property": "spin–orbit splittings at the band edges", "method": {"name": "r²SCAN with spin–orbit coupling", "program": "dft", "known_error": "In our tests on 11 semiconductors with no atom heavier than tellurium, r²SCAN's split-off energies were typically 5% under the measured ones (in Carrier and Wei, arXiv:cond-mat/0403409), while its gaps are usually too narrow, and its spin splittings have had only one test against measurement (Sakano et al., arXiv:1205.3005)."}, "notes": ["The bands, and so the gap, were made self-consistent with spin–orbit coupling, with no atom moved.", "The crystal has an inversion, which with time reversal keeps every level twofold, so no band's spins are split.", "The remaining notes are on the crystal's structure and ground state.", "The gap in r²SCAN is typically 20 to 30% too narrow, by our tests."], "caution": "The crystal's structure or ground state is in some doubt; see the notes after the results.", "values": {"r²SCAN_gap_without_the_coupling_eV": 2.3, "r²SCAN_gap_with_the_coupling_eV": 2.29, "valence_top_at": "Γ", "conduction_bottom_at": "Γ", "valence_spin_splitting_meV": 0, "valence_spin_splitting_coefficient_α_eV_Å": 0, "conduction_spin_splitting_meV": 0, "conduction_spin_splitting_coefficient_α_eV_Å": 0}, "structure": {"origin_choice": 2, "cell": {"a": 4.302, "c": 6.897}, "sites": [["Na", "2c", 0.25, 0.25, 0.3705], ["Mg", "2a", 0.75, 0.25, 0], ["P", "2c", 0.25, 0.25, 0.7898]], "relaxed_in": "r²SCAN", "starting_structure": "a calculated one, made by putting other elements into a structure from the Materials Project or the Crystallography Open Database and relaxing it with the learned potential PET-OMat"}, "ground_state": {"method": "r²SCAN", "program": "dft", "energy_above_hull_meV_per_atom": 5, "magnetic_order": "none"}, "notes_on_the_results": {"notes": ["Without the coupling, neither edge is a threefold level that lies clear of the other bands, so no split-off energy is given.", "The remaining notes are on the crystal's structure and ground state.", "The crystal lies 5 meV per atom above another structure of this formula, one from our own calculations in space group P4/nmm too but with its atoms arranged differently."]}, "run_times": {"this_property": ["r²SCAN+SOC single point with band energies (6 atoms, 64 k-points, with a search for the band edges over many further k-points): 8 s on 16 vCPUs (Intel Xeon)."]}}